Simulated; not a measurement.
{"formula": "C10H12O14Y2", "space_group": "P-1", "property": "electric field gradients and quadrupole couplings", "method": {"name": "r²SCAN+rVV10", "program": "dft", "known_error": "In our tests on 74 crystals, 83 quadrupole couplings of various elements lay typically 10% from the measured ones, and within 25% four times in five, though small ones can be far off."}, "notes": ["The gradients are for atoms at rest. Vzz is the tensor's principal value of largest size. A coupling is the size of eQVzz/h, for the isotope's tabulated quadrupole moment Q (Stone, IAEA, INDC(NDS)-0833, 2021). A site's number counts its element's sites in the structure's order.", "Our tests had no ²H. Where water or a CH₃, NH₃ or NH₄ group turns, a measured coupling is an average, and can be far smaller.", "The remaining notes are on the crystal's structure and ground state.", "The gap in r²SCAN+rVV10 is typically 20 to 30% too narrow, by our tests."], "caution": "Some of these results are doubtful; see the notes after them.", "structure": {"cell": {"a": 6.579, "b": 7.424, "c": 7.952, "alpha": 100.81, "beta": 102.55, "gamma": 100.72}, "sites": [["Y", "2i", 0.0375, 0.1162, 0.2988], ["H", "2i", 0.2061, 0.4861, 0.0632], ["H", "2i", 0.3686, 0.147, 0.0945], ["H", "2i", 0.3563, 0.6356, 0.9636], ["H", "2i", 0.4235, 0.6942, 0.3668], ["H", "2i", 0.4455, 0.4473, 0.7462], ["H", "2i", 0.5154, 0.2186, 0.291], ["C", "2i", 0.1215, 0.5371, 0.5162], ["C", "2i", 0.1485, 0.759, 0.0946], ["C", "2i", 0.2999, 0.6301, 0.0822], ["C", "2i", 0.3394, 0.1603, 0.7321], ["C", "2i", 0.4823, 0.6734, 0.2484], ["O", "2i", 0.0516, 0.7956, 0.9539], ["O", "2i", 0.12, 0.8227, 0.2433], ["O", "2i", 0.2014, 0.7018, 0.6127], ["O", "2i", 0.2029, 0.0919, 0.5814], ["O", "2i", 0.2191, 0.4288, 0.446], ["O", "2i", 0.3143, 0.0873, 0.859], ["O", "2i", 0.3664, 0.1773, 0.2192]], "relaxed_in": "r²SCAN+rVV10", "starting_structure": "a measured one from the Crystallography Open Database"}, "values": {"sites": {"Y": {"Vzz_1e21_V_per_m2": -3.95, "asymmetry": 0.71}, "H1": {"Vzz_1e21_V_per_m2": 2.68, "asymmetry": 0.03, "isotope": "2H", "quadrupole_coupling_size_MHz": 0.185, "highest_NQR_line_MHz": 0.141}, "H2": {"Vzz_1e21_V_per_m2": 3.48, "asymmetry": 0.14, "isotope": "2H", "quadrupole_coupling_size_MHz": 0.24, "highest_NQR_line_MHz": 0.189}, "H3": {"Vzz_1e21_V_per_m2": 2.8, "asymmetry": 0.04, "isotope": "2H", "quadrupole_coupling_size_MHz": 0.193, "highest_NQR_line_MHz": 0.147}, "H4": {"Vzz_1e21_V_per_m2": 2.75, "asymmetry": 0.07, "isotope": "2H", "quadrupole_coupling_size_MHz": 0.19, "highest_NQR_line_MHz": 0.146}, "H5": {"Vzz_1e21_V_per_m2": 2.78, "asymmetry": 0.05, "isotope": "2H", "quadrupole_coupling_size_MHz": 0.192, "highest_NQR_line_MHz": 0.147}, "H6": {"Vzz_1e21_V_per_m2": 3.41, "asymmetry": 0.14, "isotope": "2H", "quadrupole_coupling_size_MHz": 0.236, "highest_NQR_line_MHz": 0.185}, "C1": {"Vzz_1e21_V_per_m2": 3.73, "asymmetry": 0.31}, "C2": {"Vzz_1e21_V_per_m2": 4.22, "asymmetry": 0.49}, "C3": {"Vzz_1e21_V_per_m2": 0.77, "asymmetry": 0.95}, "C4": {"Vzz_1e21_V_per_m2": 4.33, "asymmetry": 0.56}, "C5": {"Vzz_1e21_V_per_m2": 1.06, "asymmetry": 0.7}, "O1": {"Vzz_1e21_V_per_m2": -12.5, "asymmetry": 0.74, "Vzz_axis": "at 90° to its shortest bond (to C)", "isotope": "17O", "quadrupole_coupling_size_MHz": 7.73, "highest_NQR_line_MHz": 2.13}, "O2": {"Vzz_1e21_V_per_m2": -12.7, "asymmetry": 0.52, "Vzz_axis": "at 86° to its shortest bond (to C)", "isotope": "17O", "quadrupole_coupling_size_MHz": 7.84, "highest_NQR_line_MHz": 2.25}, "O3": {"Vzz_1e21_V_per_m2": -11.2, "asymmetry": 0.71, "Vzz_axis": "at 88° to its shortest bond (to C)", "isotope": "17O", "quadrupole_coupling_size_MHz": 6.91, "highest_NQR_line_MHz": 1.92}, "O4": {"Vzz_1e21_V_per_m2": 10.6, "asymmetry": 0.96, "Vzz_axis": "towards a neighbouring C", "isotope": "17O", "quadrupole_coupling_size_MHz": 6.54, "highest_NQR_line_MHz": 1.74}, "O5": {"Vzz_1e21_V_per_m2": -12.8, "asymmetry": 0.37, "Vzz_axis": "at 85° to its shortest bond (to C)", "isotope": "17O", "quadrupole_coupling_size_MHz": 7.92, "highest_NQR_line_MHz": 2.32}, "O6": {"Vzz_1e21_V_per_m2": -11.4, "asymmetry": 0.6, "Vzz_axis": "at 88° to its shortest bond (to C)", "isotope": "17O", "quadrupole_coupling_size_MHz": 7.04, "highest_NQR_line_MHz": 1.99}, "O7": {"Vzz_1e21_V_per_m2": -14.4, "asymmetry": 0.69, "Vzz_axis": "along b", "isotope": "17O", "quadrupole_coupling_size_MHz": 8.92, "highest_NQR_line_MHz": 2.48}}}, "ground_state": {"method": "r²SCAN+rVV10", "program": "dft", "energy_above_hull_meV_per_atom": 83, "magnetic_order": "none"}, "notes_on_the_results": {"notes": ["By Löwdin's projections, O2's p orbital along the axis of Vzz holds 1.81 electrons, and the two across it 1.51 each on average; O5's p orbital along the axis of Vzz holds 1.80 electrons, and the two across it 1.49 each on average; O7's p orbital along the axis of Vzz holds 1.94 electrons, and the two across it 1.57 each on average. These counts move charge from anions to cations, so they compare only between sites with like neighbours, and to about 0.03 electron. In our tests such counts followed large changes of a gradient, but not always those of about 10%.", "Where the asymmetry is near 1, Vzz's sign and axis say little."]}, "run_times": {"this_property": ["r²SCAN+rVV10 single point with electric field gradients (38 atoms, 120 k-points): 18 s on 16 vCPUs (AMD EPYC).", "r²SCAN+rVV10 single point (38 atoms, 120 k-points): 26 s on 16 vCPUs (AMD EPYC).", "Together these used 12 vCPU-minutes."]}}